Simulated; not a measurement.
{"formula": "LiLa2SbO6", "space_group": "P2_1/c", "property": "electric field gradients and quadrupole couplings", "method": {"name": "r²SCAN", "program": "dft", "known_error": "In our tests on 74 crystals, 83 quadrupole couplings of various elements lay typically 10% from the measured ones, and within 25% four times in five, though small ones can be far off."}, "notes": ["The gradients are for atoms at rest. Vzz is the tensor's principal value of largest size. A coupling is the size of eQVzz/h, for the isotope's tabulated quadrupole moment Q (Stone, IAEA, INDC(NDS)-0833, 2021). A site's number counts its element's sites in the structure's order.", "Spin–orbit coupling is left out, which can move the gradients at and beside Sb. In our tests it moved some heavy elements' by next to nothing, and Bi's in Bi₂Se₃ by over half.", "The remaining notes are on the crystal's structure and ground state.", "The gap in r²SCAN is typically 20 to 30% too narrow, by our tests."], "caution": "Some of these results are doubtful; see the notes after them.", "structure": {"cell": {"a": 5.625, "b": 5.734, "c": 9.744, "beta": 125.01}, "sites": [["Li", "2a", 0, 0, 0], ["La", "4e", 0.2383, 0.0452, 0.749], ["Sb", "2d", 0.5, 0, 0.5], ["O", "4e", 0.1725, 0.1969, 0.4549], ["O", "4e", 0.2566, 0.718, 0.4507], ["O", "4e", 0.349, 0.0264, 0.2598]], "relaxed_in": "r²SCAN", "starting_structure": "a measured one from the Crystallography Open Database"}, "values": {"sites": {"Li": {"Vzz_1e21_V_per_m2": -0.028, "asymmetry": 0.9, "isotope": "7Li", "quadrupole_coupling_size_MHz": 0.027, "highest_NQR_line_MHz": 0.015}, "La": {"Vzz_1e21_V_per_m2": -12.0, "asymmetry": 0.3, "isotope": "139La", "quadrupole_coupling_size_MHz": 59.7, "highest_NQR_line_MHz": 12.7}, "Sb": {"Vzz_1e21_V_per_m2": -1.45, "asymmetry": 0.65, "Vzz_axis": "at 29° to its shortest bond (to O)", "isotope": "121Sb", "quadrupole_coupling_size_MHz": 19.0, "highest_NQR_line_MHz": 5.33}, "O1": {"Vzz_1e21_V_per_m2": 6.21, "asymmetry": 0.4, "isotope": "17O", "quadrupole_coupling_size_MHz": 3.84, "highest_NQR_line_MHz": 1.12}, "O2": {"Vzz_1e21_V_per_m2": 6.41, "asymmetry": 0.42, "isotope": "17O", "quadrupole_coupling_size_MHz": 3.96, "highest_NQR_line_MHz": 1.15}, "O3": {"Vzz_1e21_V_per_m2": 6.39, "asymmetry": 0.19, "isotope": "17O", "quadrupole_coupling_size_MHz": 3.95, "highest_NQR_line_MHz": 1.18}}}, "ground_state": {"method": "r²SCAN", "program": "dft", "energy_above_hull_meV_per_atom": 0, "magnetic_order": "none"}, "notes_on_the_results": {"notes": ["By Löwdin's projections, Sb's p orbital along the axis of Vzz holds 0.61 electrons, and the two across it 0.61 each on average. These counts move charge from anions to cations, so they compare only between sites with like neighbours, and to about 0.03 electron. In our tests an imbalance of under 0.2 electron followed the gradient poorly.", "Where the asymmetry is near 1, Vzz's sign and axis say little."]}, "run_times": {"this_property": ["r²SCAN single point with electric field gradients (20 atoms, 150 k-points): 10 s on 16 vCPUs (AMD EPYC).", "r²SCAN single point (20 atoms, 150 k-points): 15 s on 16 vCPUs (AMD EPYC).", "Together these used 6.7 vCPU-minutes."]}}